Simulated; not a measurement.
{"material": "amorphous Ti₆₉Nb₂₀Si₆La₅ oxide", "nominal_atomic_percent": {"La": 1.63, "Nb": 6.5, "O": 67.48, "Si": 1.95, "Ti": 22.44}, "how_its_cells_were_made": "The learned potential PET-MAD-S 1.6 cooled 6 melts of about 99 atoms (starting temperature 2900 to 3200 K) at 64 to 70 K/ps, with its pressure corrected to DFT's, to 45% of their starting temperature, and then to 300 K in a few ps. VASP, in r²SCAN+rVV10 without spin, then relaxed each glass's atoms and volume at 0 K. Springs kept the hot anions from pairing. So fast a quench leaves more disorder than a real glass has, and the composition may really crystallise or unmix.", "cell": "Number 1 of 6. One cell's values scatter about the glass's.", "atoms_in_the_cell": {"La": 2, "Nb": 6, "O": 66, "Si": 2, "Ti": 22}, "structure": {"method": "A learned potential's quench, last relaxed in r²SCAN+rVV10 by our DFT code.", "cubic_cell_side_angstrom": 10.808, "positions_angstrom": {"La": [[10.52, 10.73, 1.52], [5.13, 4.47, 5.29]], "Nb": [[2.93, 8.7, 4.02], [8.85, 2.34, 4.17], [6.79, 4.57, 9.06], [9.9, 8.9, 8.53], [1.66, 0.93, 9.11], [1.04, 3.6, 6.79]], "O": [[4.41, 2.67, 6.98], [3.16, 4.69, 3.69], [10.39, 4.91, 0.32], [8.97, 5.77, 6.55], [0.08, 4.72, 8.01], [9.69, 2.16, 1.05], [1.84, 7.13, 4.08], [9.7, 9.19, 3.56], [2.39, 8.45, 6.16], [4.71, 8.78, 4.79], [10.61, 1.82, 3.52], [3.94, 2.75, 1.81], [1.61, 0.21, 0.07], [10.52, 7.42, 9.34], [9.77, 9.89, 10.26], [8.01, 1.56, 9.79], [7.59, 9.04, 5.4], [10.22, 8.79, 6.63], [8.06, 3.59, 5.27], [8.01, 10.8, 1.02], [2.23, 4.89, 6.11], [2.03, 2.7, 8.2], [4.7, 7.86, 0.06], [8.19, 6.5, 1.09], [0.8, 10.02, 8.39], [3.05, 5.61, 0.73], [9.23, 4.14, 2.98], [5.4, 0.2, 6.13], [0.3, 10.75, 5.4], [6.24, 8.71, 2.03], [1.53, 3.02, 1.05], [10.64, 7.62, 1.37], [5.62, 6.14, 1.87], [7.66, 2.04, 2.8], [0.05, 4.19, 5.13], [3.05, 7.16, 8.72], [10.34, 6.47, 4.16], [3.77, 4.63, 9.11], [8.5, 3.59, 8.22], [5.31, 8.58, 7.96], [2.68, 0.34, 7.43], [6.23, 9.92, 10.28], [7.97, 8.57, 9.02], [5.89, 6.23, 9.62], [8.53, 0.66, 5.03], [8.83, 10.81, 8.02], [4.61, 2.14, 4.43], [2.0, 0.95, 2.58], [4.44, 6.44, 6.23], [3.39, 1.59, 9.94], [8.58, 5.77, 9.23], [5.82, 3.0, 9.39], [2.79, 10.61, 4.92], [3.75, 7.98, 2.49], [6.32, 4.8, 7.39], [6.04, 1.6, 1.05], [1.0, 4.8, 2.64], [1.39, 9.34, 3.05], [10.74, 1.64, 9.32], [10.35, 2.25, 6.77], [4.2, 10.69, 1.34], [6.03, 0.2, 3.31], [7.55, 5.95, 3.9], [2.07, 2.25, 5.44], [7.43, 3.99, 0.61], [6.05, 3.92, 3.1]], "Si": [[5.09, 7.65, 1.64], [9.31, 5.03, 7.94]], "Ti": [[2.71, 4.26, 1.9], [6.15, 8.21, 9.45], [5.55, 2.25, 2.8], [9.01, 5.28, 4.74], [3.86, 6.22, 10.02], [4.07, 2.92, 8.79], [9.68, 6.5, 0.09], [8.0, 10.5, 9.94], [0.13, 7.84, 3.11], [9.31, 1.78, 8.19], [9.24, 9.76, 5.25], [3.93, 1.24, 5.9], [6.11, 9.95, 4.85], [10.64, 3.67, 1.61], [1.37, 1.08, 4.28], [1.47, 5.29, 4.4], [1.45, 9.96, 6.59], [3.02, 1.19, 1.08], [7.23, 5.31, 2.16], [7.81, 2.22, 0.75], [6.08, 10.47, 1.45], [3.85, 7.71, 7.16]]}}, "density": {"method": "The volume that VASP's r²SCAN+rVV10 gave after the learned potential's quench.", "known_error": "It was 4% from the measured density (root mean square) in 45 oxide glasses and dense films.", "g_per_cm3": 3.95}, "thermal_conductivity": {"method": "Calculated by the harmonic theory of Allen and Feldman, in r²SCAN+rVV10 without spin, by our plane-wave PAW DFT code. That relaxed the cell's atoms again at its volume, to 0.003 eV/Å, and found its force constants by perturbation theory, at 500 eV and Γ. They were interpolated to 4×4×4 wavevectors, with the long-ranged forces of the Born charges. A mode's diffusivity sums its couplings to the others by the heat flux, and we gave that sum's delta function a Gaussian's standard deviation of 1.2 meV, which is four spacings of the lower half of the modes. The modes have Bose–Einstein statistics, and the structure is frozen at every temperature. Anharmonicity, the long free paths of sound waves, any electrons' heat and a film's interfaces are left out.", "known_error": "It usually reads low, and it failed its check on films. For about 55 bulk oxide glasses at room temperature, it gave a median 0.8 of the measured value, and 0.65 to 1.1 for eight in ten. About a quarter of those were measured as diffusivities, which we multiplied by our own heat capacities. For 19 oxide and nitride films the median was 0.8 too, but that range was 0.5 to 1.6, and it predicted the changes between one laboratory's films no better than assuming none. In–Zn and In–Ga–Zn oxides read 0.45 to 0.75, and no oxide of Hf or Zr could be checked. Other temperatures are nearly unchecked, and the cold values can be much lower still, as Si₃N₄'s was at 100 K.", "at_300_k_w_per_m_k": 0.895, "along_x_y_and_z_at_300_k_w_per_m_k": [0.918, 0.878, 0.889], "by_temperature_w_per_m_k": {"100 K": 0.42, "150 K": 0.599, "200 K": 0.729, "250 K": 0.825, "300 K": 0.895, "400 K": 0.986, "500 K": 1.04, "600 K": 1.07}}, "dielectric_response": {"method": "Perturbation theory in r²SCAN+rVV10 by our DFT code, on a shifted 2×2×2 mesh, with the ions' part from the harmonic modes at Γ. One soft mode can dominate that part in a cell.", "known_error": "These weren't themselves checked against measurements. In 356 oxide cells both constants were a median 2% above those of a method in VASP, whose static constant erred by about 25% against measured oxides. That one was 1.6 to 1.8 times too high for five of nine films with much La or Zr, and only 0.4 to 0.6 of the four highest measured constants, those of Nb₂O₅, SrTa₂O₆, LaLuO₃ and a bismuth borate.", "electronic_dielectric_constant": 4.66, "static_dielectric_constant": 26.6, "mean_born_charges_e": {"La": 4.61, "Nb": 5.99, "O": -2.47, "Si": 4.06, "Ti": 4.98}}, "run_times": ["r²SCAN+rVV10 relaxation, perturbation theory with a field and Allen–Feldman sums in our DFT code (98 atoms): 633 s on 16 vCPUs (AMD EPYC)."]}